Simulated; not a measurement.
{"material": "amorphous Ge₂₂Se₄₀Te₃₈", "family": "selector and phase-change alloys", "design": {"base": "Ge", "second": "Te", "second_percent": 38, "third": "Se", "third_percent": 40, "fourth": null, "fourth_percent": 0}, "nominal_atomic_percent": {"Ge": 22.0, "Se": 40.0, "Te": 38.0}, "method": "One cell of this glass, which learned potentials quenched from the melt and DFT then relaxed. One cell's values scatter about the glass's. The melts were cooled under a load, which was chosen to bring six trial glasses near their measured densities. So fast a quench leaves more disorder than a real glass has, and the composition may really crystallise or unmix. VASP then calculated the cells in r²SCAN+rVV10 at one k-point, without spin. A cell counts as relaxed if no force is over 0.15 eV/Å. A learned potential proposes how the ions follow a strain or a field, and directions in which it slides are pinned. That can leave one cell's modulus a fifth too high. The moduli are Voigt's averages, an upper bound. Neighbours are counted within 0.4 Å of the sum of their covalent radii but not across four-membered rings, and their means are over the atoms. The mean bond length averages each kind of bond's median. The formation energy is from the elements' crystals and molecules, whose runs had their own cutoff and k-meshes, with no correction. The electrons' responses are plain r²SCAN's. The spectrum is of independent electrons on a finer mesh, with the empty bands raised by HSE06's shift. Tauc's line is fitted where α is 100,000 to 400,000 per cm. The index is at 1550 nm, from that spectrum alone. The index leaves out the defects' absorption, below the Tauc gap or under 0.25 eV in r²SCAN. A nearly gapless cell's index can be a fifth from the others'.", "check_against_measurements": {"summary": "Against measurements on chalcogenide films and glasses, this method's mean error, and its root-mean-square error in a change, were: density 3% low and 4% (32 cases, and 1 with no value); Young's modulus 14% low and 20% (32 cases); index 7% high and 11% (18 cases); dielectric constant κ 4% high and 24% (8 cases, and 2 with no value); Tauc gap 22% low and 29% (27 cases). Over amorphous materials of all sorts, they were 1% high and 2% for 50 bond lengths, and 1% high and 13% for 53 coordination numbers. Between like materials the Tauc gap did no better than predicting no change. There were too few cases to judge dielectric constant κ. No formation energy or thermal conductivity was compared.", "properties": {"density": {"bar": "met", "least_change_taken_as_resolved": "10%"}, "Young's modulus": {"bar": "missed, with an error in a change of 20%, against a bar of 13% and 44% for predicting no change", "least_change_taken_as_resolved": "22%"}, "refractive index": {"bar": "missed, with an error in a change of 11%, against a bar of 3.5% and 22% for predicting no change", "least_change_taken_as_resolved": "13%"}, "mean bond length": {"bar": "missed, with an error in a change of 2.7% among films, against a bar of 2% and 22% for predicting no change", "least_change_taken_as_resolved": "4%"}, "mean coordination number": {"bar": "missed, with an error in a change of 13% (15% among films), against a bar of 10% and 69% for predicting no change", "least_change_taken_as_resolved": "17%"}}, "failed": {"Tauc gap, between like materials": "an error in a change of 29%, against a bar of 9% and 24% for predicting no change"}}, "atoms_in_the_cell": {"Ge": 22, "Se": 40, "Te": 38}, "density_g_per_cm3": 4.779, "youngs_modulus_gpa": 15.035, "mean_coordination": 2.46, "mean_bond_length_angstrom": 2.519, "formation_energy_ev_per_atom": -0.071, "static_dielectric_constant": 13.02, "refractive_index": 3.077, "tauc_gap_ev": 1.014, "bulk_modulus_gpa": 12.26, "shear_modulus_gpa": 5.802, "electronic_dielectric_constant": 9.002, "hse06_gap_between_levels_at_gamma_ev": 1.196, "failures": [], "structure_from_the_learned_potential": {"cubic_cell_side_angstrom": 14.788, "positions_angstrom": {"Ge": [[3.885, 10.016, 10.22], [4.839, 7.403, 3.429], [8.005, 0.709, 13.61], [10.966, 1.889, 0.171], [7.915, 8.579, 2.212], [13.099, 5.467, 5.789], [7.446, 6.406, 10.279], [11.34, 5.604, 10.166], [13.593, 11.876, 0.945], [0.822, 9.634, 13.678], [11.538, 11.695, 6.628], [7.772, 12.25, 12.579], [11.204, 4.417, 7.926], [5.522, 13.375, 0.344], [12.405, 3.336, 3.013], [2.521, 6.541, 9.974], [5.695, 14.328, 3.971], [10.989, 9.346, 0.648], [13.792, 7.216, 11.422], [10.678, 9.377, 4.45], [12.821, 14.574, 2.412], [7.614, 9.457, 10.501]], "Se": [[13.799, 5.163, 3.563], [13.241, 4.867, 11.426], [6.513, 7.887, 11.903], [2.074, 1.627, 5.768], [14.248, 14.158, 0.539], [0.748, 8.12, 10.127], [10.865, 6.105, 6.286], [4.087, 7.899, 8.834], [2.559, 2.635, 14.657], [9.105, 13.449, 14.119], [5.739, 5.214, 9.159], [14.524, 7.137, 6.602], [11.577, 9.289, 6.626], [10.59, 0.198, 1.825], [6.152, 10.936, 9.398], [12.866, 12.31, 3.207], [13.333, 14.29, 9.196], [8.976, 10.452, 1.287], [14.036, 7.785, 13.719], [0.567, 10.36, 1.189], [8.714, 2.625, 0.03], [5.441, 7.205, 5.722], [9.249, 10.548, 11.855], [8.491, 0.911, 11.291], [5.831, 5.453, 2.49], [1.979, 4.62, 8.639], [11.798, 7.949, 10.292], [5.841, 11.471, 13.702], [11.39, 1.207, 12.762], [12.662, 3.432, 0.657], [8.591, 8.255, 4.506], [13.198, 3.438, 7.043], [5.697, 0.681, 13.993], [5.678, 9.312, 2.303], [2.924, 11.362, 8.266], [8.552, 7.988, 8.877], [13.514, 1.411, 3.968], [11.941, 11.163, 14.195], [7.006, 13.347, 2.216], [3.032, 8.982, 13.617]], "Te": [[2.98, 13.169, 0.801], [9.766, 12.545, 8.365], [2.471, 6.546, 0.337], [13.501, 1.979, 9.988], [10.033, 11.996, 4.349], [9.518, 1.735, 5.317], [14.037, 12.603, 6.681], [5.267, 6.09, 0.066], [9.895, 3.766, 3.54], [4.164, 14.584, 8.812], [8.544, 6.38, 0.86], [7.125, 13.98, 6.159], [2.294, 7.581, 3.065], [3.517, 12.888, 4.323], [1.749, 0.097, 3.736], [9.204, 2.778, 7.883], [5.119, 3.136, 5.873], [6.992, 5.175, 5.574], [11.555, 12.903, 10.401], [2.088, 12.665, 11.11], [7.127, 13.619, 10.433], [3.374, 5.355, 12.15], [2.459, 14.481, 13.181], [6.488, 2.96, 10.288], [0.567, 10.83, 5.01], [4.002, 1.926, 10.603], [14.603, 11.433, 12.055], [12.411, 8.633, 2.719], [9.196, 4.768, 11.399], [10.399, 7.381, 13.857], [7.638, 11.318, 5.697], [1.905, 4.11, 1.844], [1.814, 5.68, 6.342], [13.978, 1.046, 12.574], [5.433, 2.055, 3.348], [1.148, 3.471, 12.708], [2.241, 9.414, 6.757], [1.633, 0.201, 7.835]]}}, "structure_relaxed_by_dft": {"cubic_cell_side_angstrom": 14.944, "positions_angstrom": {"Ge": [[3.9, 10.099, 10.384], [4.952, 7.483, 3.506], [8.082, 0.708, 13.601], [11.117, 1.499, 0.217], [8.01, 8.787, 2.348], [13.306, 5.467, 5.729], [7.55, 6.458, 10.322], [11.446, 5.825, 10.283], [13.77, 12.003, 1.016], [0.849, 9.785, 13.778], [11.654, 11.759, 6.79], [7.874, 12.373, 12.605], [11.443, 4.655, 8.036], [5.632, 13.524, 0.219], [12.487, 3.181, 3.069], [2.544, 6.565, 10.027], [5.723, 14.498, 3.851], [11.105, 9.513, 0.716], [13.952, 7.333, 11.588], [10.793, 9.472, 4.548], [12.873, 14.6, 2.58], [7.725, 9.561, 10.603]], "Se": [[14.011, 4.943, 3.541], [13.249, 5.044, 11.685], [6.629, 7.933, 11.972], [1.933, 1.7, 5.817], [14.412, 14.313, 0.764], [0.738, 8.117, 10.176], [11.062, 6.134, 6.202], [4.115, 7.972, 8.954], [2.52, 2.679, 14.784], [9.132, 13.594, 14.212], [5.839, 5.29, 9.194], [14.727, 7.218, 6.435], [11.757, 9.347, 6.696], [10.61, 0.02, 2.02], [6.216, 11.021, 9.554], [13.067, 12.324, 3.31], [13.351, 14.492, 9.354], [9.103, 10.632, 1.387], [14.254, 7.918, 13.866], [0.616, 10.508, 1.145], [8.995, 2.532, 14.808], [5.514, 7.121, 5.795], [9.374, 10.656, 11.954], [8.64, 0.881, 11.307], [5.906, 5.593, 2.384], [1.974, 4.695, 8.632], [11.961, 8.156, 10.509], [5.948, 11.599, 13.74], [11.74, 0.178, 13.29], [12.827, 3.067, 0.705], [8.69, 8.38, 4.623], [13.447, 3.618, 7.223], [5.752, 0.626, 13.914], [5.762, 9.489, 2.494], [2.974, 11.485, 8.449], [8.677, 8.079, 8.98], [13.452, 1.277, 4.201], [12.084, 11.319, 14.421], [7.083, 13.529, 2.117], [3.081, 9.218, 13.715]], "Te": [[3.131, 13.265, 0.765], [9.805, 12.683, 8.428], [2.65, 6.743, 0.308], [13.245, 1.972, 10.229], [10.179, 12.075, 4.475], [9.538, 1.957, 5.501], [14.112, 12.733, 6.801], [5.541, 6.607, 0.048], [9.987, 3.778, 3.535], [4.077, 14.922, 9.004], [8.638, 6.573, 0.964], [7.2, 14.207, 6.022], [2.404, 7.688, 3.081], [3.566, 13.116, 4.48], [1.696, 0.052, 3.853], [9.376, 3.105, 8.068], [4.947, 3.102, 5.667], [6.969, 5.037, 5.513], [11.636, 12.933, 10.439], [2.06, 12.846, 11.24], [7.221, 13.775, 10.483], [3.368, 5.408, 12.261], [2.339, 14.558, 13.418], [6.573, 3.005, 10.238], [0.675, 11.046, 5.201], [4.054, 2.082, 10.825], [14.761, 11.486, 12.093], [12.478, 8.678, 2.773], [9.28, 4.802, 11.414], [10.449, 7.583, 14.068], [7.658, 11.525, 5.67], [2.16, 4.302, 1.79], [1.9, 5.795, 6.347], [14.063, 1.129, 12.693], [5.301, 2.023, 3.157], [1.154, 3.652, 12.865], [2.253, 9.541, 6.933], [1.568, 0.358, 7.955]]}}, "run_times": ["melt and quench on a learned NEP in LAMMPS, and an anneal on PET-MAD-S 1.6, 6 runs (100 atoms): 966 to 1,017 s each on 4 vCPUs (AMD EPYC).", "r²SCAN+rVV10 relaxation in VASP, 6 runs (100 atoms): 871 to 1,940 s each on 16 vCPUs (AMD EPYC, Intel Xeon).", "r²SCAN response to a field in VASP, 3 runs (100 atoms): 2,107 to 3,896 s each on 16 vCPUs (AMD EPYC).", "r²SCAN+rVV10 force constants in VASP, 3 runs (100 atoms): 523 to 1,070 s each on 16 vCPUs (AMD EPYC).", "r²SCAN+rVV10 elastic constants in VASP, 6 runs (100 atoms): 770 to 1,974 s each on 16 vCPUs (AMD EPYC, Intel Xeon).", "HSE06 levels in VASP, 4 runs (100 atoms): 160 to 457 s each on 16 vCPUs (AMD EPYC, Intel Xeon).", "r²SCAN optical spectrum in VASP, 4 runs (100 atoms): 607 to 974 s each on 16 vCPUs (AMD EPYC, Intel Xeon).", "r²SCAN response to a field in VASP, with no result: 5,461 s on 16 vCPUs (AMD EPYC)."]}